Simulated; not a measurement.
{"formula": "Ca2GeSiN4", "space_group": "I-4", "property": "Seebeck coefficient against doping and temperature", "of": {"carriers": "holes"}, "method": {"name": "Boltzmann equation at a constant relaxation time, on r²SCAN's bands with spin–orbit coupling", "program": "The DFT code and BoltzTraP2 26.3.1", "known_error": "In our only tests with gaps over 1 eV in r²SCAN, on three oxides and TiCoSb, whose gaps reach 2.2 eV, it fell short of all 14 measured coefficients, typically by a third."}, "notes": ["BoltzTraP2 interpolated the bands from 194 k-points that symmetry leaves distinct, and misses further points near the edges by about 1 meV.", "Each mass is that of one parabolic band with as many holes and the same conductivity or Seebeck coefficient.", "The values without an axis are for grains of all orientations side by side.", "While one sign of carrier conducts, the coefficient depends on how the relaxation time changes with energy, and not on its length. The second set of values has scattering in proportion to the density of states, which in doped crystals missed measurements by more, nearly always falling short, and sometimes had the wrong sign.", "Doping only moves the Fermi level in the static crystal's bands, which is crude at 10²¹ per cm³. Phonon drag and polarons are left out, and whether the crystal can be so doped or so heated isn't calculated.", "The remaining notes are on the crystal's structure and ground state.", "The gap in r²SCAN is typically 20 to 30% too narrow, by our tests."], "caution": "Some of these results are doubtful; see the notes after them.", "values": {"net_doping_per_cm3": [1e+18, 1e+19, 1e+20, 1e+21], "seebeck_coefficient_microvolt_per_K": {"300 K": [707, 510, 322, 165], "600 K": [816, 618, 420, 228], "900 K": [853, 655, 457, 259]}, "seebeck_coefficient_with_scattering_by_density_of_states_microvolt_per_K": {"300 K": [557, 360, 175, 61], "600 K": [711, 513, 317, 145], "900 K": [790, 592, 395, 209]}, "seebeck_coefficient_by_axis_microvolt_per_K": {"a": {"300 K": [753, 555, 360, 179], "600 K": [830, 632, 434, 238], "900 K": [864, 665, 467, 269]}, "c": {"300 K": [657, 460, 274, 137], "600 K": [790, 591, 395, 208], "900 K": [831, 632, 434, 238]}}, "conductivity_over_relaxation_time_1e18_per_ohm_m_s": {"300 K": [0.015, 0.15, 1.4, 12], "600 K": [0.01, 0.1, 1.0, 9.3], "900 K": [0.0076, 0.076, 0.75, 7.2]}, "conductivity_over_relaxation_time_by_axis_1e18_per_ohm_m_s": {"a": {"300 K": [0.012, 0.12, 1.2, 12], "600 K": [0.0098, 0.098, 0.98, 9.4], "900 K": [0.0078, 0.078, 0.78, 7.5]}, "c": {"300 K": [0.021, 0.21, 1.9, 13], "600 K": [0.011, 0.1, 1.0, 9.0], "900 K": [0.0071, 0.071, 0.7, 6.5]}}, "fermi_level_below_the_valence_band_top_eV": {"300 K": [-0.13, -0.07, -0.01, 0.07], "600 K": [-0.35, -0.23, -0.11, 0.01], "900 K": [-0.6, -0.42, -0.24, -0.05]}, "conductivity_mass_in_electron_masses": {"300 K": [1.9, 1.9, 2.0, 2.3], "600 K": [2.8, 2.8, 2.8, 3.0], "900 K": [3.7, 3.7, 3.7, 3.9]}, "seebeck_mass_in_electron_masses": {"300 K": [5.2, 5.3, 5.6, 7.0], "600 K": [6.1, 6.1, 6.1, 6.1], "900 K": [5.4, 5.4, 5.4, 5.3]}, "highest_power_factor_over_relaxation_time_1e10_W_per_m_K2_s": {"300 K": 34, "600 K": 48, "900 K": 48}, "doping_at_that_power_factor_per_cm3": {"300 K": 1e+21, "600 K": 1e+21, "900 K": 1e+21}, "seebeck_coefficient_at_that_power_factor_microvolt_per_K": {"300 K": 165, "600 K": 228, "900 K": 259}, "gap_of_these_bands_eV": 4.31}, "structure": {"cell": {"a": 5.327, "c": 7.068}, "sites": [["Ca", "2a", 0, 0, 0], ["Ca", "2c", 0, 0.5, 0.25], ["Ge", "2b", 0, 0, 0.5], ["Si", "2d", 0, 0.5, 0.75], ["N", "8g", 0.1591, 0.2599, 0.6295]], "relaxed_in": "r²SCAN", "starting_structure": "a calculated one from the Open Quantum Materials Database"}, "ground_state": {"method": "r²SCAN", "program": "dft", "energy_above_hull_meV_per_atom": 16, "magnetic_order": "none"}, "notes_on_the_results": {"notes": ["The bands have a gap of 4.31 eV, against a gap of 4.31 eV without spin–orbit coupling.", "Within 0.3 eV of their top, the valence bands have maxima at Γ (one valley) and at the zone-boundary point k = (0, 0, 1) (one valley, shared by 2 bands, 0.03 eV lower). Here k is in the reciprocal axes of the conventional cell. Valleys with a barrier of under 15 meV between them count as one.", "The highest power factor is sought among the dopings of 10¹⁷ to 10²¹ per cm³ that give the coefficient the carriers' own sign, and leave the Fermi level within 0.5 eV of the gap. At 300, 600 and 900 K it is still rising at one of those limits.", "The remaining notes are on the crystal's structure and ground state.", "The crystal lies 16 meV per atom above another structure of this formula, one from our own calculations in space group Pc."]}, "run_times": {"this_property": ["r²SCAN+SOC single point with band energies, 3 runs (8 atoms, 108 k-points): from 10 s (bands at 30 k-points) to 28 s (bands at 148 k-points) on 16 vCPUs (Intel Xeon), summing to 52 s.", "BoltzTraP2, band interpolation and Boltzmann transport (8 atoms, 18 bands, 194 irreducible k-points): 12 s on 4 vCPUs (AMD EPYC).", "BoltzTraP2, band interpolation and search for valleys (8 atoms, 18 bands, 194 irreducible k-points): 5 s on 4 vCPUs (Intel Xeon).", "Together these used 15 vCPU-minutes."]}}